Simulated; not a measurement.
{"formula": "RhPtZn2", "space_group": "Fm-3m", "property": "relaxed structure and formation energy", "method": {"name": "r²SCAN", "program": "our DFT code", "known_error": "On alloys and other crystals with few anions or none in our tests, it missed measured formation enthalpies by 0.05 eV per atom and volumes by 1.5% on average. Its competing phases and elements may have used one too. Put on one zero, their energies agreed within 0.13 meV per atom in nine of ten, but about one magnetic run in fifty ended in another state."}, "notes": ["A learned potential took the relaxation's first steps, and DFT finished it. No distortion of lower symmetry was looked for, except any that an order of spins or orbitals brings, so the crystal may be unstable against one.", "The values with spin–orbit coupling rest on a further run, with no atom moved. All the others leave it out. In our tests on six compounds, our DFT code and VASP differed by 0.01 eV per atom on average in the coupling's effect on the formation energy.", "The hull is built from a list of measured and predicted phases of these elements, in the same method. Most of those were relaxed by a learned potential and then loosely by DFT, which in a few left the potential's cell as it was.", "In our tests the cohesive energies of 22 transition metals missed by 0.4 eV per atom on average, and a compound carries its elements' errors in proportion.", "The states at the Fermi level are averaged over about 0.1 eV.", "The formation energy is relative to fcc Rh, fcc Pt and hcp Zn.", "Our list of phases has no other structure of this formula, so none was compared.", "The relaxed crystal is itself among the listed phases, one from the Materials Project."], "values": {"formation_energy_eV_per_atom": -0.58, "energy_above_hull_meV_per_atom": 0, "cohesive_energy_eV_per_atom": 4.1, "band_gap_eV": 0.0, "states_at_fermi_level_per_eV_per_atom": 0.3, "unenhanced_sommerfeld_coefficient_mJ_per_K2_per_mol_of_atoms": 0.7, "density_g_per_cm3": 13.06, "volume_Å3_per_atom": 13.63, "magnetic_order": "none", "formation_energy_with_spin_orbit_eV_per_atom": -0.563, "band_gap_with_spin_orbit_eV": 0.0, "states_at_fermi_level_with_spin_orbit_per_eV_per_atom": 0.3, "dimensions_of_bonding": 3, "is_polar": false, "nearest_neighbours_Å": {"Pt–Zn": 2.61, "Rh–Zn": 2.61}, "neighbours": {"Rh": "8 Zn at 2.61 Å and 6 Pt at 3.01 Å", "Pt": "8 Zn at 2.61 Å and 6 Rh at 3.01 Å", "Zn": "4 Rh at 2.61 Å, 4 Pt at 2.61 Å and 6 Zn at 3.01 Å"}, "lowest_mixture_of_other_formulas": [{"formula": "Rh2PtZn3", "space_group": "P-3m1", "share_of_atoms": 0.75, "formation_energy_eV_per_atom": -0.536, "structure_is_from": "Alexandria"}, {"formula": "PtZn", "space_group": "P4/mmm", "share_of_atoms": 0.25, "formation_energy_eV_per_atom": -0.632, "structure_is_from": "the Materials Project"}], "energy_above_that_mixture_meV_per_atom": -20}, "structure": {"cell": {"a": 6.019}, "sites": [["Rh", "4a", 0, 0, 0], ["Pt", "4b", 0.5, 0.5, 0.5], ["Zn", "8c", 0.25, 0.25, 0.25]], "relaxed_in": "r²SCAN", "before_relaxation": {"source": "a calculated one from the Open Quantum Materials Database", "space_group": "Fm-3m", "cell": {"a": 6.086}, "sites": [["Rh", "4a", 0, 0, 0], ["Pt", "4b", 0.5, 0.5, 0.5], ["Zn", "8c", 0.25, 0.25, 0.25]]}}, "notes_on_the_results": {"notes": ["No lower state came from starting with parallel spins."]}, "run_times": {"relaxation_and_ground_state": ["The learned potential PET-MAD, first guess at the structure, which DFT may not use (4 atoms): 9 s on 4 vCPUs (AMD EPYC).", "Our DFT code, r²SCAN single point, 4 runs (4 atoms): from 5 s (8×8×8 k-mesh, light settings) to 9 s (6×6×6 k-mesh, spin-polarised) on 4 vCPUs (AMD EPYC), summing to 26 s.", "Our DFT code, r²SCAN relaxation, 2 runs (4 atoms, 4 steps): 7 s (9×9×9 k-mesh) and 12 s (16×16×16 k-mesh) on 4 vCPUs (AMD EPYC).", "Our DFT code, r²SCAN single point with band energies (4 atoms, 9×9×9 k-mesh, bands at 145 k-points): 7 s on 4 vCPUs (AMD EPYC).", "Our DFT code, r²SCAN single point with density of states (4 atoms, 14×14×14 k-mesh): 9 s on 4 vCPUs (AMD EPYC).", "Our DFT code, r²SCAN+SOC single point with density of states (4 atoms, 14×14×14 k-mesh): 9 s on 16 vCPUs (AMD EPYC).", "Together these used 7.1 vCPU-minutes."]}}